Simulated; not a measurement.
{"formula": "Sr3CaSn16", "space_group": "Imm2", "property": "orbital make-up of the electronic states", "method": {"name": "r²SCAN, with Löwdin's projections of the states", "program": "our DFT code", "known_error": "In our tests on 61 crystals, our DFT code and VASP agreed within 0.05 eV on a centre and 1 point on a share nine times in ten, but another choice of orbitals often changes a share by 10 to 60% of itself, and typically moves a centre by 0.1 eV, or by 0.3 for an early metal's d and 0.7 for a metal's p."}, "notes": ["Our DFT code projects the states on free atoms' orbitals, made orthogonal by Löwdin's method, and our own script averages over energy, so counts and shares are approximate.", "A shell's centre is the mean energy of the middle 80% of its filled states, over all its element's atoms, and its marks are the means around their 10% and 90% points. Its count includes its share of the bonds, so a formally empty shell has one too.", "Energies are from the Fermi level, and states are counted down to −17 eV. A shell may have gaps between its marks, so its centre is a mean and needn't be a level. Weight in a distant band can pull a mark far out, and the centre too.", "Densities of states are of both spins, and are converged to about 5%, except beside narrow peaks and in dips. Those at the Fermi level are averaged over about 0.1 eV, so beside a steep edge they take in its tail.", "The rest of the states lies in shells that aren't named, such as most elements' outer s, or in no orbital, as between the atoms. Most metals' empty p shells aren't projected on, so their neighbours' counts and shares take in part of that weight.", "The empty d shells of Sr and Ca are projected on for the shares, and not for the counts.", "The d shells of Sr and Ca are wide enough to take in part of the neighbours' states, so their weight at the Fermi level can be too high.", "These states are calculated without spin–orbit coupling, which would split Sn 5p.", "The remaining notes are on the crystal's structure and ground state.", "r²SCAN puts grey tin, the reference for Sn, about 0.1 eV per atom too far below white tin, the metal (against the real difference in Mehl et al., arXiv:2010.07168). So a metal's formation energy can be about 0.1 eV too high for each Sn atom, as our fit to measured intermetallics also finds, with a wide scatter. That changes its energy above the hull only where elemental Sn is a competing phase."], "structure": {"cell": {"a": 4.618, "b": 14.166, "c": 17.497}, "sites": [["Sr", "2a", 0, 0, 0], ["Sr", "4d", 0, 0.25, 0.2239], ["Ca", "2b", 0, 0.5, 0.9997], ["Sn", "2a", 0, 0, 0.2028], ["Sn", "2b", 0, 0.5, 0.2014], ["Sn", "4d", 0, 0.1025, 0.8103], ["Sn", "4d", 0, 0.1184, 0.6095], ["Sn", "4d", 0, 0.1429, 0.4193], ["Sn", "4d", 0, 0.2533, 0.0242], ["Sn", "4d", 0, 0.3484, 0.4187], ["Sn", "4d", 0, 0.378, 0.6126], ["Sn", "4d", 0, 0.398, 0.811]], "relaxed_in": "r²SCAN", "starting_structure": "a calculated one from the Materials Project"}, "values": {"filled_shells": {"Sn 5s": {"electrons_per_atom": 1.6, "centre_eV": -6.91, "lower_mark_eV": -9.8, "upper_mark_eV": -2.4}, "Sn 5p": {"electrons_per_atom": 2.7, "centre_eV": -2.81, "lower_mark_eV": -7.6, "upper_mark_eV": -0.6}}, "states_at_the_fermi_level_per_eV_per_atom": 0.52, "mean_states_per_eV_per_atom_in_ranges_from_the_fermi_level": {"−1.5 to 0 eV": 0.47, "−0.3 to 0 eV": 0.47, "0 to 0.3 eV": 0.45, "0 to 1.5 eV": 0.47}, "shares_at_the_fermi_level_percent": {"Sn 5p": 69, "Sn 5s": 13, "Sr 4d": 10, "Ca 3d": 3, "the rest": 4}, "states_at_the_fermi_level_per_eV_per_atom_of_its_element": {"Sr 4d": 0.35, "Ca 3d": 0.33, "Sn 5s": 0.087, "Sn 5p": 0.45}}, "ground_state": {"method": "r²SCAN", "program": "our DFT code", "energy_above_hull_meV_per_atom": 69, "magnetic_order": "none"}, "notes_on_the_results": {"notes": ["Within 1.5 eV of the Fermi level the density of states, per eV and atom and averaged over about 0.1 eV, is highest (0.59) at −1.45 eV. Within 1.5 eV of the Fermi level it is lowest (0.39) at −0.55 eV."]}, "run_times": {"this_property": ["Our DFT code, r²SCAN single point with density of states, 2 runs (20 atoms, 8×8×8 k-mesh, 15×15×15 k-mesh for the density of states): 16 to 24 min each on 16 vCPUs (Intel Xeon).", "Of these, the runs added for the analysis of the shells (methods run: r²SCAN) used 6.4 vCPU-hours.", "Of these, the runs added for the analysis of the Fermi level (methods run: r²SCAN) used 4.2 vCPU-hours.", "A calculation may also rest on runs that weren't added for it."]}}